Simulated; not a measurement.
{"formula": "ScBr2Cl", "space_group": "C2/m", "property": "Bader charges", "method": {"name": "r²SCAN+rVV10, with Bader's analysis of the density", "program": "our DFT code", "known_error": "In our tests on over 100 crystals, our DFT code's and VASP's mean charges of an element differed by 0.01 e in the median, and by about 0.3 e at most, in perchlorates, where our DFT code's match a calculation with all the electrons."}, "notes": ["A Bader charge is not an oxidation state: in a salt it's usually smaller, and in an alloy it also counts how the atoms share the space.", "Our own script averages the atoms' charges, and gives any maximum of the density on a bond between two like atoms of a non-metal or metalloid to those atoms.", "The remaining notes are on the crystal's structure and ground state.", "The gap of a halide in r²SCAN+rVV10 is typically 25 to 35% too narrow, by our tests."], "structure": {"cell": {"a": 6.648, "b": 11.205, "c": 6.599, "beta": 109.04}, "sites": [["Sc", "4g", 0, 0.1641, 0], ["Br", "8j", 0.2464, 0.1732, 0.7567], ["Cl", "4i", 0.2103, 0, 0.2276]], "relaxed_in": "r²SCAN+rVV10", "starting_structure": "a calculated one, made by putting other elements into a structure from the Materials Project or the Crystallography Open Database and relaxing it with the learned potential PET-OMat"}, "values": {"mean_charges_e": {"Sc": 1.95, "Br": -0.63, "Cl": -0.68}, "mean_basin_volumes_Å3": {"Sc": 10.0, "Br": 36.5, "Cl": 32.0}}, "ground_state": {"method": "r²SCAN+rVV10", "program": "our DFT code", "energy_above_hull_meV_per_atom": 6, "magnetic_order": "none"}, "run_times": {"this_property": ["Our DFT code, r²SCAN+rVV10 single point with Bader charges (8 atoms, 192 k-points): 27 s on 4 vCPUs (Intel Xeon)."]}}